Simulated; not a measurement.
{"subject": "A step of wet etching: the Nb–O bond of NbO(OH)₂–ONbO(OH)₂, attacked in water by water, with 3 further water molecules", "context": "The cluster is a free molecule that stands for one site of Nb₂O₅, with no lattice to hold it. A metal starts with at most four neighbours here, fewer than it has in many solids, and so may react far more easily than its film. Its levels include its uptake of water, which is taken to be fast, so they aren't like for like with a nonmetal's. It can take up only the case's own few waters, which it shares with any second metal, so it may still have too few. The etchant is met in rinses and every aqueous bath. Clusters and etchants are crossed systematically, so this needn't be a workable etch, and one step's rate isn't a film's etch rate.", "cluster_smiles": "[O]=[Nb]([OH])([OH])[O:2][Nb:1](=[O])([OH])[OH]", "etchant_smiles": "[OH2:3]", "numbered_atoms": "1 is the centre, 2 leaves it, and 3 or an atom like it attacks. Protons on N, O, S and halogens are free to move, so the names are of the starting forms.", "total_charge": 0, "method": {"search": "A learned potential (OrbMol-v2), with a correction for the solvent that we fitted to DFT, searched at random for the complexes, intermediates and saddles, with protons passing directly or by way of the other molecules. It kept only paths on which the named etchant breaks the named bond, though a water may bind the centre too, and which leave the cluster's other bonds whole. So an attack by another of the molecules, on another bond or on a capping group may be faster. It also left out structures with a further bridge to a metal, which can be much lower. Most of that search ran on a quicker network that we taught to copy the potential, which then refined the lowest. A second search tried more of the waters on each metal, and other ways of sharing them and their protons, at the minima and saddles of the likelier paths, and a third did so again at those that then seemed to decide the barrier. DFT converged those that seemed clearly lower, and ωB97M-V chose among them. B3LYP-D4 binds each of a metal's ligands about 10 kJ/mol more weakly than ωB97M-V. That, and its liking for H₃O⁺, were then allowed for in choosing those forms, the paths and the side wells. All structures are closed shells, so no path by way of radicals, or of the solid's own electrons and holes, was searched.", "structures_and_vibrations": "B3LYP-D4 in PySCF, in a C-PCM continuum of water with SMD's radii (but at least 2 Å for metals), then converged the lowest candidates, followed each saddle downhill to both its ends by relaxations in short steps, and gave the vibrations, by differences of its forces. Its basis is def2-SVP on H to F, and def2-TZVP on heavier atoms without the main groups' f functions, with diffuse functions on N, chalcogens and halogens. Every structure, vibration and energy here is from DFT or beyond. ", "energies": "Final energies are single points by PySCF, in the def2-TZVPD basis with density fitting, in SMD's continuum of water at 25 °C, with SMD18's radii for Br and I and at least 2 Å for each metal. Elements past Kr have def2's scalar-relativistic core potentials, and there is no other relativity, no spin–orbit coupling and no counterpoise correction. The second continuum is C-PCM, with 1.2 times the van der Waals radii (1.32 Å for H, and at least 2.4 Å for metals) and no surface tensions. The values in a vacuum are on the same structures. There most ions with two or more negative charges don't bind their last electrons, which only the basis holds in. CCSD(T) is a composite estimate of its basis limit in a vacuum, with ωB97M-V's solvation energy added: Hartree–Fock in quadruple zeta, MP2's correlation extrapolated from triple and quadruple zeta (both by PySCF), and Psi4's DLPNO-CCSD(T) less its local MP2 in triple zeta, with its normal cut-offs, but for a tight one on pairs and looser ones on triples. The bases are jun-cc-pV(n+d)Z for H, B to F and Al to Cl, cc-pwCVnZ for the d block, and aug-cc-pwCVnZ less its highest diffuse shell for the heavier p block, with core potentials from Cu on. The d block's outer cores and the heavier p block's d shells are correlated, and other cores are frozen. On 14 small reactions of ours, the local approximation was 0.014 eV (0.6% of their mean size) from canonical CCSD(T) on average, and at most 0.04 eV (3%), and bound every complex a little too weakly.", "charges_and_bond_orders": "Charges, Wiberg's bond orders (both in intrinsic atomic orbitals) and frontier levels are ωB97M-V's in SMD. Atoms are numbered by their lines in that point's own structure, and angles are in degrees.", "free_energies": "A free energy adds to each method's energy the zero-point and thermal terms of a rigid rotor and harmonic oscillator, with Grimme's free-rotor entropy for soft modes, at 1 mol/L. Each state is the lowest arrangement that was found for it, with no symmetry number or entropy of conformers, so values are for one bond. Changes of conformer and of hydrogen bonds, the moves of protons away from an intermediate's centre or within the reactants' and products' complexes, and a metal's uptake of water are all taken to be fast.", "barriers_and_rates": "The barrier is the largest rise in free energy along the path, from the separate reactants, their complex, or any intermediate that is reached before that rise's top. B3LYP-D4, with estimated thermal terms, judges which minima off the path are so reached. But where such a minimum seemed deep enough to raise the barrier, and its way in lay within about 30 kJ/mol of that top, ωB97M-V at 25 °C settles it for all methods. Every method's barrier is along the path that is lowest by ωB97M-V, which needn't be its own lowest. Rates are Eyring's, with no tunnelling or recrossing. The continuum is that of pure water at 25 °C at every temperature, which is a rough stand-in for a hot or concentrated bath, and its own entropy is counted in the energy. Bringing molecules together costs a gas's entropy here, so a barrier from the separate reactants probably grows too fast with temperature, by roughly 15 kJ/mol in 100 K, and these rates give no reliable activation energy."}, "known_errors": "These calculations missed their check against measurements, in every method. On 31 measured rates of molecules in water, ωB97M-V's barriers are 13 kJ/mol (17%) off on average, which is over a hundredfold in rate. It orders 49 of 53 clearly different pairs of molecules' rates rightly, but its differences are about as far off as the measured ones are large. Against 19 etch rates of Si, Ge and their compounds, each taken as one site's barrier, it's 27 kJ/mol (30%) off, and orders only 16 of 21 clear pairs rightly, so it doesn't predict selectivities. Its 22 activation energies are 30 kJ/mol (51%) too low on average. No molecule tested an oxidation, fluoride's attack on Si, or any bond of Si or Ge but Si–O, and nothing tested HfO₂, ZrO₂, a low-k film or any III–V compound but AlN. For metals, ωB97M-V's barriers are 15 kJ/mol (29%) too low on average for eight exchanges on dissolved Al and Ga. Against nine etch rates of metals' oxides they are 44 (54%) too low, and order only 8 of 14 clear pairs rightly. In our own tests, three new searches in place of the one, with an earlier and less thorough way of following them up, moved 102 barriers by 4 kJ/mol (6%) on average, 13 of them by over 10, and by at most 26. Converging and vibrating the structures again in a triple-zeta basis on every atom moved 21 smaller cases' barriers by 1.2 kJ/mol (1.4%) on average, and by at most 4. The forces leave out the grid's response. Adding it, on a finer grid, moved 34 structures' free energies by 0.3 kJ/mol on average (0.4% of a typical barrier), and by at most 3.", "separate_reactants": {"about": "The zero of every level is the cluster alone at 1 mol/L, and the etchant together with its waters at 13.8 mol/L, which is pure water's 55.3 shared among such clusters, each in the continuum. Its metal has taken up no more water there, so the other levels include any that it then binds.", "cluster": {"centre": "Nb6", "centre's_charge": 1.92, "centre's_neighbours": [{"atoms": "Nb6–O5", "group": "O(Nb), which leaves", "length_ang": 1.918, "bond_order": 0.84, "charge": -0.82, "hydrogen_bonds_accepted": 0}, {"atoms": "Nb6–O7", "group": "O", "length_ang": 1.73, "bond_order": 1.8, "charge": -0.72, "hydrogen_bonds_accepted": 0, "angle_from_the_leaving_atom": 108}, {"atoms": "Nb6–O8", "group": "OH", "length_ang": 1.916, "bond_order": 0.9, "charge": -0.81, "hydrogen_bonds_accepted": 0, "angle_from_the_leaving_atom": 110}, {"atoms": "Nb6–O9", "group": "OH", "length_ang": 1.917, "bond_order": 0.9, "charge": -0.81, "hydrogen_bonds_accepted": 0, "angle_from_the_leaving_atom": 110}], "highest_filled_eV": -11.286, "lowest_empty_eV": 0.544}, "etchant_with_its_waters": {"molecules": "4 H₂O", "highest_filled_eV": -11.552}}, "mechanism": "hydrolysis, in which the metal's uptake of water isn't counted as a step of its own", "lowest_path_found": [{"point": "the reactants' complex", "molecules": "Nb₂H₁₂O₁₁", "free_energy_at_25_C_kJ_per_mol": {"ωB97M-V": -39.5, "PBE0-D3(BJ)": -13.5, "r²SCAN-D4": -37.4, "LC-ωPBE-D3(BJ)": -32.4, "ωB97M-V in C-PCM": -67.8}, "energy_without_thermal_terms_by_ωB97M-V_kJ_per_mol": -102.8, "centre": "Nb6", "centre's_charge": 1.8, "centre's_neighbours": [{"atoms": "Nb6–O5", "group": "O(Nb), which leaves", "length_ang": 1.904, "bond_order": 0.92, "charge": -0.81, "hydrogen_bonds_accepted": 0}, {"atoms": "Nb6–O7", "group": "O", "length_ang": 1.744, "bond_order": 1.78, "charge": -0.72, "hydrogen_bonds_accepted": 0, "angle_from_the_leaving_atom": 104}, {"atoms": "Nb6–O8", "group": "OH", "length_ang": 2.025, "bond_order": 0.63, "charge": -0.86, "hydrogen_bonds_accepted": 1, "angle_from_the_leaving_atom": 94}, {"atoms": "Nb6–O9", "group": "OH₂", "length_ang": 2.304, "bond_order": 0.25, "charge": -0.71, "hydrogen_bonds_accepted": 0, "angle_from_the_leaving_atom": 161}, {"atoms": "Nb6–O12", "group": "OH₂", "length_ang": 2.46, "bond_order": 0.17, "charge": -0.76, "hydrogen_bonds_accepted": 0, "angle_from_the_leaving_atom": 85}, {"atoms": "Nb6–O13", "group": "OH", "length_ang": 1.972, "bond_order": 0.79, "charge": -0.85, "hydrogen_bonds_accepted": 0, "angle_from_the_leaving_atom": 100}]}, {"point": "saddle 1", "what": "Between the two ends of its descents, Nb6–O5 breaks.", "unstable_mode_per_cm": "80i", "that_mode_mostly_changes": ["O5–Nb6"], "free_energy_at_25_C_kJ_per_mol": {"ωB97M-V": 2.9, "PBE0-D3(BJ)": 20.0, "r²SCAN-D4": 0.0, "LC-ωPBE-D3(BJ)": 6.9, "ωB97M-V in C-PCM": -17.5}, "energy_without_thermal_terms_by_ωB97M-V_kJ_per_mol": -60.7, "centre": "Nb6", "centre's_charge": 1.86, "centre's_neighbours": [{"atoms": "Nb6–O5", "group": "OH(Nb), which leaves", "length_ang": 3.201, "bond_order": 0.04, "charge": -0.82, "hydrogen_bonds_accepted": 1}, {"atoms": "Nb6–O7", "group": "OH", "length_ang": 1.941, "bond_order": 0.85, "charge": -0.83, "hydrogen_bonds_accepted": 0, "angle_from_the_leaving_atom": 85}, {"atoms": "Nb6–O8", "group": "OH", "length_ang": 1.997, "bond_order": 0.67, "charge": -0.83, "hydrogen_bonds_accepted": 1, "angle_from_the_leaving_atom": 78}, {"atoms": "Nb6–O9", "group": "O", "length_ang": 1.73, "bond_order": 1.84, "charge": -0.69, "hydrogen_bonds_accepted": 0, "angle_from_the_leaving_atom": 164}, {"atoms": "Nb6–O11", "group": "OH₂", "length_ang": 2.302, "bond_order": 0.27, "charge": -0.74, "hydrogen_bonds_accepted": 0, "angle_from_the_leaving_atom": 83}, {"atoms": "Nb6–O12", "group": "OH", "length_ang": 1.939, "bond_order": 0.86, "charge": -0.84, "hydrogen_bonds_accepted": 0, "angle_from_the_leaving_atom": 57}]}, {"point": "the products' complex", "molecules": "NbH₇O₆ + NbH₅O₅", "free_energy_at_25_C_kJ_per_mol": {"ωB97M-V": -9.1, "PBE0-D3(BJ)": 7.2, "r²SCAN-D4": -11.3, "LC-ωPBE-D3(BJ)": -4.8, "ωB97M-V in C-PCM": -32.8}, "energy_without_thermal_terms_by_ωB97M-V_kJ_per_mol": -64.5, "centre": "Nb6", "centre's_charge": 1.83, "centre's_neighbours": [{"atoms": "Nb6–O5", "group": "O(Nb), which leaves", "length_ang": 4.191, "bond_order": 0, "charge": -0.74, "hydrogen_bonds_accepted": 1}, {"atoms": "Nb6–O7", "group": "O", "length_ang": 1.746, "bond_order": 1.74, "charge": -0.68, "hydrogen_bonds_accepted": 1}, {"atoms": "Nb6–O8", "group": "OH₂", "length_ang": 2.276, "bond_order": 0.28, "charge": -0.73, "hydrogen_bonds_accepted": 0}, {"atoms": "Nb6–O9", "group": "OH", "length_ang": 1.946, "bond_order": 0.83, "charge": -0.83, "hydrogen_bonds_accepted": 0}, {"atoms": "Nb6–O10", "group": "OH₂", "length_ang": 2.438, "bond_order": 0.18, "charge": -0.74, "hydrogen_bonds_accepted": 0}, {"atoms": "Nb6–O12", "group": "OH", "length_ang": 1.997, "bond_order": 0.69, "charge": -0.82, "hydrogen_bonds_accepted": 1}, {"atoms": "Nb6–O13", "group": "OH", "length_ang": 1.957, "bond_order": 0.82, "charge": -0.84, "hydrogen_bonds_accepted": 0}]}], "barrier": {"at_25_C_kJ_per_mol": {"ωB97M-V": 42.4, "PBE0-D3(BJ)": 33.5, "r²SCAN-D4": 37.4, "LC-ωPBE-D3(BJ)": 39.3, "ωB97M-V in C-PCM": 50.3}, "range_over_the_methods_kJ_per_mol": 16.8, "that_range_as_percent_of_ωB97M-V's_barrier": 40, "by_ωB97M-V_it_runs": "from the reactants' complex to saddle 1", "its_parts_by_ωB97M-V_kJ_per_mol": {"energy_in_a_vacuum": 59.1, "the_continuum": -17.0, "zero_point_energy": -2.1, "thermal_enthalpy": -3.4, "minus_T_times_entropy": 5.8}, "the_same_rise_by_the_structures'_B3LYP-D4_kJ_per_mol": 37.6}, "rates": [{"celsius": 25, "barrier_by_ωB97M-V_kJ_per_mol": 42.4, "log10_of_the_rate_per_second_in_pure_water": {"ωB97M-V": 5.4, "PBE0-D3(BJ)": 6.9, "r²SCAN-D4": 6.2, "LC-ωPBE-D3(BJ)": 5.9, "ωB97M-V in C-PCM": 4.0}}, {"celsius": 80, "barrier_by_ωB97M-V_kJ_per_mol": 43.7, "log10_of_the_rate_per_second_in_pure_water": {"ωB97M-V": 6.4, "PBE0-D3(BJ)": 7.7, "r²SCAN-D4": 7.1, "LC-ωPBE-D3(BJ)": 6.9, "ωB97M-V in C-PCM": 5.2}}, {"celsius": 160, "barrier_by_ωB97M-V_kJ_per_mol": 45.9, "log10_of_the_rate_per_second_in_pure_water": {"ωB97M-V": 7.4, "PBE0-D3(BJ)": 7.4, "r²SCAN-D4": 8.0, "LC-ωPBE-D3(BJ)": 7.8, "ωB97M-V in C-PCM": 6.5}}], "net_reaction": {"about": "That bond's reaction with the neutral reagent, between separate molecules in the continuum with no explicit water, each at 1 mol/L but for water, which is pure. Against eight measured equilibria, ωB97M-V's net reactions are 28 kJ/mol (109%) too favourable for the four in which HF replaces a borate's OH, and 6 (47%) off on average for the rest.", "smiles": "O + [O]=[Nb]([OH])([OH])[O][Nb](=[O])([OH])[OH] >> [O]=[Nb]([OH])([OH])[OH] + [O]=[Nb]([OH])([OH])[OH]", "free_energy_at_25_C_kJ_per_mol": {"ωB97M-V": 4.1, "PBE0-D3(BJ)": 6.9, "r²SCAN-D4": 5.4, "LC-ωPBE-D3(BJ)": 6.3, "CCSD(T)": 16.7, "ωB97M-V in C-PCM": 4.9}, "energy_without_thermal_terms_by_ωB97M-V_kJ_per_mol": 26.4}, "starts_in_the_search": 11543, "series": ["MO(OH)₂–OMO(OH)₂, in which what changes is the element M", "NbO(OH)₂–ONbO(OH)₂ with each etchant"], "structures_ang": {"the separate cluster": ["O -0.742 1.540 -2.140", "Nb -0.980 1.548 -0.426", "O -2.856 1.483 -0.040", "O -0.230 3.146 0.318", "O -0.106 0.009 0.311", "Nb 1.027 -1.538 0.325", "O 2.045 -1.480 -1.072", "O -0.034 -3.133 0.275", "O 2.109 -1.538 1.907", "H -3.551 1.402 -0.714", "H 0.262 3.809 -0.194", "H -0.025 -3.774 -0.455", "H 3.079 -1.475 1.905"], "the reactants' complex": ["O -1.018 1.451 1.721", "Nb -0.063 1.953 0.339", "O 1.048 3.363 1.142", "O -1.338 3.085 -0.607", "O -0.241 0.378 -0.817", "Nb -0.375 -1.522 -0.840", "O 0.314 -1.968 -2.378", "O 1.196 -1.780 0.411", "O -0.696 -3.688 -0.121", "O 1.769 0.735 0.922", "O 1.394 2.506 -1.535", "O -1.404 -1.242 1.377", "O -2.289 -1.741 -1.258", "H 1.932 3.592 0.820", "H -2.252 3.161 -0.295", "H -1.335 -0.289 1.634", "H -1.294 -4.236 -0.656", "H 1.651 -0.258 0.817", "H 2.152 0.899 1.797", "H 1.154 2.079 -2.372", "H 1.525 3.444 -1.747", "H -0.961 -1.733 2.085", "H 1.957 -2.258 0.047", "H 0.099 -4.222 0.040", "H -2.924 -1.709 -0.526"], "saddle 1": ["O -2.076 2.570 -0.624", "Nb -1.509 0.867 0.139", "O -1.710 -0.158 -1.271", "O -3.147 0.455 1.131", "O 0.444 1.176 0.033", "Nb 2.139 -1.248 -1.192", "O 3.479 -0.761 0.125", "O 1.017 -2.170 0.177", "O 2.969 -2.330 -2.257", "O -0.711 -0.727 1.507", "O 0.188 -1.669 -2.338", "O 2.009 0.479 -2.065", "O -1.112 2.225 2.136", "H -0.574 -1.123 -1.987", "H -3.235 0.568 2.089", "H 0.556 -2.983 -0.083", "H 1.428 1.043 -1.502", "H -0.025 -1.307 1.046", "H -1.381 -1.322 1.879", "H -2.083 3.370 -0.075", "H 0.243 -1.467 -3.286", "H 0.994 1.385 0.802", "H 4.353 -1.177 0.176", "H -1.868 2.374 2.727", "H -0.390 1.930 2.713"], "the products' complex": ["O -4.289 1.121 0.166", "Nb -2.678 0.426 0.981", "O -3.558 -0.090 2.648", "O -0.881 -0.356 2.206", "O -2.168 -0.826 -0.137", "Nb 1.774 0.478 -0.711", "O 0.841 1.860 -0.197", "O 0.027 -0.639 -1.650", "O 3.554 0.900 -0.046", "O 2.936 -1.527 -1.469", "O -1.630 2.027 0.890", "O 1.257 -0.777 0.754", "O 2.065 0.901 -2.599", "H -3.258 -0.858 3.160", "H -0.627 0.184 2.970", "H -0.261 -0.295 -2.510", "H 3.702 1.639 0.563", "H 3.251 -2.129 -0.776", "H 2.439 -2.088 -2.087", "H -0.715 2.019 0.504", "H -0.042 -0.505 1.669", "H -0.794 -0.738 -1.090", "H 1.377 -1.732 0.645", "H -4.688 0.764 -0.642", "H 2.366 0.242 -3.243"]}, "run_times": ["search by a learned potential (OrbMol-v2) plus a model of solvation (25 atoms): 713 s on 32 vCPUs (AMD EPYC).", "convergence of saddles, with the descents to their ends, by B3LYP-D4 in C-PCM water, in PySCF, 3 runs (25 atoms): 533 to 1,027 s each on 16 vCPUs (AMD EPYC, Intel Xeon).", "relaxation of the lowest candidates by B3LYP-D4 in C-PCM water, in PySCF, 5 runs (25 atoms): 126 to 679 s each on 16 vCPUs (AMD EPYC, Intel Xeon).", "search by a learned potential (OrbMol-v2) plus a model of solvation, 5 runs (12 to 25 atoms): 95 to 792 s each on 16 vCPUs (AMD EPYC, Intel Xeon).", "vibrations by B3LYP-D4 in C-PCM water, in PySCF, 3 runs (25 atoms): 619 to 814 s each on 32 vCPUs (AMD EPYC, Intel Xeon).", "def2-TZVPD single points in PySCF, in four functionals in SMD water, and in ωB97M-V also in C-PCM and a vacuum, 8 runs (25 atoms): 850 to 1,023 s each on 8 vCPUs (AMD EPYC, Intel Xeon).", "relaxation of the lowest candidates by B3LYP-D4 in C-PCM water, in PySCF (13 atoms): 688 s on 8 vCPUs (AMD EPYC).", "vibrations by B3LYP-D4 in C-PCM water, in PySCF (13 atoms): 224 s on 16 vCPUs (AMD EPYC).", "relaxation of the lowest candidates by B3LYP-D4 in C-PCM water, in PySCF, 3 runs (3 to 12 atoms): 17 to 133 s each on 4 vCPUs (AMD EPYC).", "vibrations by B3LYP-D4 in C-PCM water, in PySCF, 3 runs (3 to 12 atoms): 7 to 235 s each on 4 vCPUs (AMD EPYC, Intel Xeon).", "search by a learned potential (OrbMol-v2) plus a model of solvation, 2 runs (3 to 8 atoms): 10 to 244 s each on 4 vCPUs (AMD EPYC, Intel Xeon).", "def2-TZVPD single points in PySCF, in four functionals in SMD water, and in ωB97M-V also in C-PCM and a vacuum, 4 runs (3 to 13 atoms): 18 to 470 s each on 4 vCPUs (AMD EPYC, Intel Xeon)."]}